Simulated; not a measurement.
{"formula": "Ag2CdSiSe4", "space_group": "I-42m", "property": "point defect", "of": {"defect": "Al on Si's site"}, "method": {"name": "HSE06 supercell at one k-point, with the atoms held where r²SCAN+rVV10 left them after a search in PBEsol, and corrected for its size", "program": "VASP 6.6.1, with our DFT code for the band gap and the permittivities, and pydefect 0.10.1 for the correction", "known_error": "Only two deep acceptors' levels were checked, which were 0.06 and 0.13 eV deeper than measured."}, "notes": ["Charges from +1 to −1 were calculated, in a supercell of 48 atoms whose images lie 11.0 Å apart. There, at one mean-value k-point, away from Γ, VASP relaxed nine defect structures with PBEsol, and then, with r²SCAN+rVV10, the best at each charge that the defect held. A relaxation stops, often at its first step in the second functional, once it is predicted to gain under 4 meV more in the first or 8 meV in the second, and that gain is counted. One that runs out of steps may have up to 50 meV left. The size correction (after Kumagai and Oba) uses a static permittivity of 9.1 to 10.7 by axis.", "Only the nearest neighbours are listed, so longer bonds may be left out.", "The remaining notes are on the crystal's structure and ground state.", "Another structure of this formula, one from our own calculations in space group I-4, lies 12 meV per atom below the crystal.", "r²SCAN+rVV10 puts Cu's and Ag's filled d levels too high, so such a compound's gap is typically 0.6 to 1.1 eV too narrow, and can close."], "caution": "Some of these results are doubtful; see the notes after them.", "structure": {"cell": {"a": 5.805, "c": 12.01}, "sites": [["Ag", "4d", 0, 0.5, 0.25], ["Cd", "2a", 0, 0, 0], ["Si", "2b", 0, 0, 0.5], ["Se", "8i", 0.2217, 0.2217, 0.3846]], "relaxed_in": "r²SCAN+rVV10", "starting_structure": "a calculated one, made by putting other elements into a structure from the Materials Project or the Crystallography Open Database and relaxing it with the learned potential PET-OMat"}, "values": {"host_band_gap_eV": 1.4, "stable_charges": [0, -1], "transition_levels": [{"charges": "0/-1", "above_valence_band_eV": null, "below_conduction_band_eV": null}]}, "ground_state": {"method": "r²SCAN+rVV10", "program": "our DFT code", "energy_above_hull_meV_per_atom": 30, "magnetic_order": "none"}, "notes_on_the_results": {"notes": ["VASP then ran HSE06 on three of the defect's structures and on the perfect cell, with the atoms held. Those are the states that were stable in r²SCAN or might become so, and the hybrid hasn't tested any other charge. The valence-band top is the perfect cell's highest level, moved by r²SCAN's step from its k-point to the true top, and the gap of 1.4 eV is HSE06's by our DFT code.", "A carrier that is widely spread in r²SCAN isn't shown to be localised in the hybrid. In so small a cell its exchange with itself and the size correction then make its level too deep, so that isn't settled. In our tests such acceptors came out 0.15 to 0.35 eV deeper than measured.", "As the Fermi level rises through the gap, the defect's charge goes from 0 to −1. (0/−1) isn't settled, and came out 0.15 eV above the valence-band top and 1.25 eV below the conduction-band bottom. No positive state was found to be stable in the gap (though the crossing (+1/0) lies only 0.22 eV inside the valence band).", "Counting from the valence-band top, the study from r²SCAN+rVV10's energies, in the same gap, has (0/−1) shallow, about 0.1 eV from the valence-band top by a hydrogen-like model. Not all of that study's levels are settled.", "At a charge of −1, it has 4 Se at 2.37 Å, where Si had 4 Se at 2.29 Å. At a charge of 0, with one unpaired electron and 48% of the atoms' spin on five Se, it has 4 Se at 2.38 Å, where Si had 4 Se at 2.29 Å."]}, "run_times": {"this_property": ["Our DFT code, r²SCAN single point, 2 runs (8 atoms): 8 s (200 k-points) and 9 s (75 k-points) on 4 vCPUs.", "Our DFT code, r²SCAN single point with band energies, 3 runs (8 atoms): from 7 s (5×5×5 k-mesh, bands at 4 k-points) to 16 s (147 k-points, bands at 71 k-points) on 4 vCPUs, summing to 34 s.", "Our DFT code, HSE06 single point with band energies (8 atoms, 75 k-points, bands at 2 k-points): 79 s on 16 vCPUs (Intel Xeon).", "Our DFT code, r²SCAN DFPT Γ-point phonons, permittivity and Born charges with their ground state (8 atoms, 147 k-points, 8×8×8 k-mesh for the density and further k-points of its own for the field's response): 8.8 min on 4 vCPUs (Intel Xeon Platinum 8259CL).", "pydefect, finite-size charge corrections, 11 runs: 1 to 3 s each on 4 vCPUs, summing to 23 s.", "Its runs, timed or not, include those on the perfect crystal, and the semilocal search for the defect's structures."]}}